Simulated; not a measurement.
{"formula": "BaSe2S", "space_group": "P-42_1m", "property": "lattice thermal conductivity", "of": {"temperature_K": 600}, "method": {"name": "the phonons' Boltzmann equation with three-phonon, four-phonon and isotope scattering, and wave-like tunnelling between branches, on forces from r²SCAN+rVV10", "program": "The DFT code, phono3py 4.13 and FourPhonon 1.3, with our own scripts for the force constants", "known_error": "In our tests near 300 K, some in PBEsol, crystals that were too anharmonic for this method or had imaginary modes came out at 0.3 to 4 times the measured value."}, "notes": ["The crystal is taken as perfectly ordered, and any mixing of its elements on one kind of site, as in a solid solution, would usually lower the conductivity, and greatly if their masses differ widely.", "Wavevectors q are in the reciprocal axes of the conventional cell.", "The remaining notes are on the crystal's structure and ground state.", "The gap in r²SCAN+rVV10 is typically 20 to 30% too narrow, by our tests."], "caution": "Some of these results are doubtful; see the notes after them.", "values": {"conductivity_W_per_m_K": null}, "structure": {"cell": {"a": 7.139, "c": 4.301}, "sites": [["Ba", "2a", 0, 0, 0], ["Se", "4e", 0.1872, 0.6872, 0.4787], ["S", "2c", 0, 0.5, 0.1984]], "relaxed_in": "r²SCAN+rVV10", "starting_structure": "a calculated one from the Open Quantum Materials Database"}, "ground_state": {"method": "r²SCAN+rVV10", "program": "dft", "energy_above_hull_meV_per_atom": 52, "magnetic_order": "none"}, "notes_on_the_results": {"notes": ["The conductivity isn't settled, since in displacements as large as thermal motion's at 600 K the cubic forces are 31.2% of the harmonic ones, and we trust force constants of the lattice at rest only up to 30%. The fitted force constants give no imaginary phonon.", "Its phonons' widths are on average 8.5% of their frequencies, where we trust this perturbation theory only up to 8%. Without four-phonon scattering, whose calculated rates are unsure once they are so high, the mean width would be 3.9%. The solution itself came to 0.71 W/(m K), as a mean over directions. That and the figures below may be far off, and count as no values. In our tests, crystals that were too anharmonic mostly came out at 0.4 to 0.9 times their measured conductivities, but CuI at 4 times. The force constants were fitted to the forces in 140 randomly displaced supercells, with Born charges found by perturbation theory with r²SCAN.", "By direction, the solution came to 0.73 W/(m K) in the plane of a and b, and 0.69 along c.", "The heat capacity is 1.49 MJ/(m³ K). In displacements as large as classical thermal motion's, the cubic forces are 31% of the harmonic ones. The strongest bonds set that figure, which says little of a loosely held atom. Over all the modes, most of which carry little heat, the phonons' widths are on average 8.5% of their frequencies, and would be 3.9% without four-phonon scattering. Four-phonon collisions make 19% of the scattering of those that carry the heat.", "Half of the heat is carried by phonons below 38 cm⁻¹, and nine tenths below 80, in a spectrum that reaches 364 and whose widest gap runs from 153 to 327. Half is carried by free paths of over 6.5 nm, in modes that hold 1.2% of the heat capacity. Half is carried by phonons that are faster than 1.9 km/s, and half by those that live longer than 3.1 ps. These medians follow whichever modes still carry the heat, so more scattering can raise them.", "By frequency, 22% of the heat is carried below 20 cm⁻¹, and from there, in steps of 10 cm⁻¹, the shares are 14, 15, 16, 13, 5, 4, 2 and 3%, with 5% above 100. By branch, counted from the lowest at each wavevector, the first 6 carry 23, 22, 31, 6, 2 and 2%, and the other 18 together 13%.", "These are the 8 modes with the largest shares of the heat on this mesh of 1,377 wavevectors, each with its number of equivalent wavevectors, its frequency, speed and lifetime, and their joint share: branch 3 at q = (1/9, 0, 0), ×4, 17 cm⁻¹, 3.3 km/s, 24 ps, 5.1%; branch 1 at q = (1/9, 0, 1/17), ×8, 13 cm⁻¹, 1.8 km/s, 36 ps, 3.7%; branch 3 at q = (0, 0, 1/17), ×2, 16 cm⁻¹, 3.5 km/s, 33 ps, 3.1%; branch 2 at q = (1/9, 0, 0), ×4, 14 cm⁻¹, 2.6 km/s, 16 ps, 2.2%; branch 3 at q = (2/9, 1/9, 1/17), ×16, 46 cm⁻¹, 3.4 km/s, 3.7 ps, 2.0%; branch 2 at q = (1/9, 0, 1/17), ×8, 17 cm⁻¹, 2.5 km/s, 10 ps, 1.9%; branch 3 at q = (1/9, 1/9, 0), ×4, 29 cm⁻¹, 3.9 km/s, 7.5 ps, 1.8%; branch 3 at q = (1/9, 0, 1/17), ×8, 25 cm⁻¹, 3.5 km/s, 4.6 ps, 1.7%. The modes nearest Γ also stand for the longer waves that the mesh misses, so their shares, and those of the lowest frequencies, depend on the mesh. The four-phonon rates are sampled at random, so the lifetime and share of a mode that is scattered mostly that way can be far off.", "It would be 20% higher without four-phonon scattering, the same with one isotope of each element, and the same by relaxation times. Tunnelling between modes gives 21% of it, or 0.15 W/(m K), which is left out of the shares of the heat above. Our own correction for the longest sound waves, which phono3py's mesh samples poorly, gives 8% of the conductivity. In grains of 100 nm, whose walls scatter every phonon, it is 0.63 W/(m K), or 89% as much. That includes 0.15 W/(m K) of tunnelling, which was calculated again with the walls' scattering added to the modes' widths. Of the heat in those grains, tunnelling aside, half is carried below 42 cm⁻¹ and nine tenths below 86, and the lowest three branches carry 73%. With tunnelling, the conductivity within such a grain is 0.64 W/(m K) along a, 0.64 along b and 0.61 along c. Tunnelling isn't calculated again for the mean values without four-phonon scattering and with one isotope of each element, but is held at 0.15 W/(m K).", "By the fitted force constants, the lowest optical mode at Γ is 66 cm⁻¹, moving the atoms mostly perpendicular to c, with 49% of its kinetic energy on Se, 40% on Ba and 11% on S; and the lowest mode of the waves that double the cell, at M, is 27 cm⁻¹, moving the atoms mostly perpendicular to c, with 73% of its kinetic energy on Ba and 27% on Se. Under 40 cm⁻¹ the fit can be off by tens of cm⁻¹, and can hide a weak instability. A mode can be low because its atoms are heavy, so these shares needn't show which atom is held most loosely.", "At 600 K its phonons are strongly damped. Heat then also shifts their frequencies, which is left out, and can change the value by a third or more.", "A separate calculation of its harmonic spectrum, by frozen waves, found no imaginary mode at its own wavevectors."]}, "run_times": {"this_property": ["Drawing of randomly displaced supercells: 1 s on 4 vCPUs (AMD EPYC).", "r²SCAN+rVV10 single point, 126 runs: from 5 s (32 atoms, 2×2×2 k-mesh) to 21 s (40 atoms, 18 k-points) on 16 vCPUs (AMD EPYC), summing to 23 min.", "r²SCAN+rVV10 single point, 18 runs (24 atoms): from 12 s to 16 s (both of those: 8 k-points) on 4 vCPUs (AMD EPYC), summing to 4.2 min.", "r²SCAN DFPT permittivity and Born charges with their ground state (8 atoms, 90 k-points, further k-points of its own for the field's response): 25 s on 16 vCPUs (AMD EPYC).", "phono3py and FourPhonon, phonon Boltzmann transport with three-phonon scattering and randomly sampled four-phonon processes, after a fit of force constants to given forces (8 atoms, 1,377 three-phonon q-points): 2.7 min on 16 vCPUs (Intel Xeon).", "Together these used 7.1 vCPU-hours."]}}